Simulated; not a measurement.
{"formula": "Cs2C2O4", "space_group": "P2_1/c", "property": "point defect", "of": {"defect": "interstitial H"}, "method": {"name": "HSE06 supercell at one k-point, with the atoms held where r²SCAN left them after a search in PBEsol, and corrected for its size", "program": "VASP 6.6.1, with our DFT code for the band gap and the permittivities, and pydefect 0.10.1 for the correction", "known_error": "Hydrogen's levels were 0.09 eV from measured ones on average in eight semiconductors, though in wide gaps it came out deep where a shallow state is also seen."}, "notes": ["Charges from +1 to −1 were calculated, in a supercell of 64 atoms whose images lie 10.2 Å apart. There, at one mean-value k-point, away from Γ, VASP relaxed twelve defect structures with PBEsol, and then, with r²SCAN, the best at each charge that the defect held. A relaxation stops, often at its first step in the second functional, once it is predicted to gain under 4 meV more in the first or 8 meV in the second, and that gain is counted. One that runs out of steps may have up to 50 meV left. The size correction (after Kumagai and Oba) uses a static permittivity of 5.9 to 7.0 by axis.", "Only its likeliest places were calculated, so a lower one may have been missed. Only the nearest neighbours are listed, so longer bonds may be left out.", "The remaining notes are on the crystal's structure and ground state.", "The gap in r²SCAN is typically 20 to 30% too narrow, by our tests."], "caution": "Some of these results are doubtful; see the notes after them.", "structure": {"cell": {"a": 6.587, "b": 10.968, "c": 8.641, "beta": 97.28}, "sites": [["Cs", "4e", 0.2144, 0.2018, 0.0177], ["Cs", "4e", 0.2693, 0.5894, 0.1663], ["C", "4e", 0.1894, 0.5563, 0.7754], ["C", "4e", 0.3343, 0.6085, 0.6671], ["O", "4e", 0.046, 0.625, 0.8052], ["O", "4e", 0.2262, 0.0494, 0.3297], ["O", "4e", 0.2768, 0.6072, 0.5227], ["O", "4e", 0.5002, 0.152, 0.7657]], "relaxed_in": "r²SCAN", "starting_structure": "a measured one from the Crystallography Open Database"}, "values": {"host_band_gap_eV": 5.91, "stable_charges": [1, -1], "transition_levels": [{"charges": "+1/-1", "above_valence_band_eV": 3.14, "below_conduction_band_eV": 2.78}]}, "ground_state": {"method": "r²SCAN", "program": "our DFT code", "energy_above_hull_meV_per_atom": 19, "magnetic_order": "none"}, "notes_on_the_results": {"notes": ["VASP then ran HSE06 on three of the defect's structures and on the perfect cell, with the atoms held. Those are the states that were stable in r²SCAN or might become so, and the hybrid hasn't tested any other charge. The valence-band top is the perfect cell's highest level, moved by r²SCAN's step from its k-point to the true top, and the gap of 5.9 eV is HSE06's by our DFT code.", "As the Fermi level rises through the gap, the defect's charge goes from +1 to −1. (+1/−1) lies 3.14 eV above the valence-band top and 2.78 eV below the conduction-band bottom. It takes more than one electron at once (negative U), and there the charge 0 lies 0.41 eV higher.", "Counting from the valence-band top, the study from r²SCAN's energies, in the same gap, has (+1/−1) at 3.07 eV.", "At a charge of +1, it has 1 O at 1.08 Å, and 2 O atoms have moved 0.7 to 0.9 Å towards it. At a charge of −1, it has 1 C at 1.16 Å.", "HSE06 often makes so wide a gap too narrow, by a few tenths of an eV or, in the widest, by over 2 eV, so levels may lie further from one edge or both than is given, and one just inside the true gap may be missed.", "The remaining notes are on the crystal's structure and ground state.", "Only estimates put some other structures of this formula higher, so one may still be lower. They rest partly on a stored DFT result in our DFT code's r²SCAN+rVV10, shifted by a fit to the scale of our DFT code's r²SCAN, and partly on a structure that a learned potential relaxed, and DFT didn't."]}, "run_times": {"this_property": ["Our DFT code, r²SCAN single point (32 atoms, 20 k-points): 27 s on 4 vCPUs (AMD EPYC).", "Our DFT code, HSE06 single point with band energies (32 atoms, 12 k-points, bands at 2 k-points): 3.5 min on 16 vCPUs (AMD EPYC).", "Our DFT code, r²SCAN single point with band energies (32 atoms, 45 k-points, bands at 4 k-points): 11 s on 16 vCPUs (AMD EPYC).", "Our DFT code, r²SCAN DFPT Γ-point phonons, permittivity and Born charges with their ground state (32 atoms, 20 k-points, further k-points of its own for the field's response): 81 s on 16 vCPUs (AMD EPYC).", "pydefect, finite-size charge corrections, 14 runs: 2 to 3 s each on 4 vCPUs (AMD EPYC), summing to 30 s.", "Its runs, timed or not, include those on the perfect crystal, and the semilocal search for the defect's structures."]}}